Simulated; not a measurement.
{"about": "The threshold displacement energy is the least kinetic energy that one atom of a crystal has to be given for a defect to be left behind. It decides which ions and electrons damage the crystal in plasma etching, ion implantation and electron microscopy, and it depends strongly on the direction of the kick.", "case": "Si, bonded to 4 Si, in Si (diamond structure), kicked in one direction (about 3° off [3 1 1], 32° from pointing at a bonded neighbour)", "series": ["Displacing Si, bonded to 4 Si, in Si (diamond structure), as the kick's direction (indexed in cubic axes) changes", "Displacing an atom A, bonded to 4 A, in crystals A of the diamond structure, with the kick's direction fixed (about 3° off [3 1 1], 32° from pointing at a bonded neighbour), as the crystal changes"], "method": "Born–Oppenheimer molecular dynamics in r²SCAN, in VASP (plane waves to 300 eV, the PAW files Si, one mean-value k-point, no spin, and Gaussian smearing of 0.1 eV), in a cell of 144 atoms at the lattice constants of r²SCAN. One atom of the relaxed crystal is given the kick, and our own velocity Verlet integrator moves the atoms on VASP's forces. Friction on the half of the atoms that lie farthest from the kick stands in for the rest of the crystal. A trajectory ends once every atom is back on a site of its own element, though not necessarily its first one, or once the damage has stopped changing. In this crystal the damage was watched for twice as long as in others, and wasn't relaxed, so it's read from the last, warm frame. Its thresholds may therefore be too low. In a test with a classical potential, 2 of the 18 vacancies that this rule found healed when they were relaxed, and one became a bond defect. In this crystal's own trajectories, some damage healed only after 0.6 to 1.2 ps, but all 16 of the thresholds' pairs that were followed to about 3 ps lasted. The kick is raised in strides of 20%, or more while no atom gets far, and the first stride that leaves damage is halved. Where an atom first went over 1.8 bonds and came back, at under two thirds of the threshold, the kicks 9.5% on either side are tried too.", "limits": "The nuclei are classical and start at rest, with no thermal or zero-point motion, which would blur the threshold. The electrons stay in their lowest state without spin, so excited states and doping play no part. The cell as a whole is neutral, though a vacancy and an interstitial in it can take opposite charges. Damage counts as lasting if it's still there at the end, however small the barrier to its healing, so much of it may not survive at room temperature. A stronger kick doesn't always leave more damage, and a narrow window of damage can be missed between the kicks that were tried, or below them.", "tests_of_the_method": "The cell's size, the friction and the rules for ending a trajectory were tested without DFT, on 180 thresholds in eight classical models of Si, diamond, SiC, GaN, CdTe, quartz and MgO, against longer runs in cells of about 4,000 atoms with no friction, and with the damage relaxed in both. Of the thresholds for any damage, 60% were the same and 86% within 20%, but 8% differed by over a factor of 1.5, and those for a vacancy and an interstitial did about as well. In the same models a search in steps of 9.5% found a lower window of damage in a tenth of the cases, a median 30% lower. The PAW files' errors at short range are from two free atoms' energy in r²SCAN, in VASP at 400 eV, less that with all electrons, in PySCF. Of 24 relaxed vacancy–interstitial pairs that were drawn at random (in Al2O3, AlN, GaAs, Ge, MgO, Si3N4, SiC, SiGe, SiO2), and run for 0.5 ps at about 250 K, 24 lasted. ", "lab_check": "In tetrahedral semiconductors this method passed its check against measurements. It sets r²SCAN's least threshold for a vacancy and an interstitial, over 10 to 16 directions, against one study's least threshold for each atom, as measured by irradiation with electrons: Si in Si, 10.4 against 12.9 eV (−19%, Loferski and Rappaport, Phys. Rev. 111, 432 (1958)); Ge in Ge, 9.52 against 14.5 eV (−34%, Loferski and Rappaport, Phys. Rev. 111, 432 (1958)); C in diamond, 31.1 against 35 eV (−11%, Phys. Rev. B 14, 3690 (1976)); C in SiC (3C), 18 against 21 eV (−14%, Limoge, C. R. Physique 9, 370 (2008)); As in GaAs, 10.4 against 10 eV (+4%, Barry et al., IEEE Trans. Nucl. Sci. 37, 1726 (1990)); P in InP, 10.4 against 8 eV (+30%, Massarani and Bourgoin, Phys. Rev. B 34, 2470 (1986)); Ga in GaN, 23.7 against 19 eV (+25%, IEEE Trans. Nucl. Sci. (2002)). The median error is 19%, against a pass mark of 25%. Of the 13 pairs whose measured values differ by a factor of 1.5 or more, 11 are in the right order, against a mark of 80%, and the error in their log ratios is 32% of those ratios' size, against a mark of 50%. Our rule for an empty site was changed after InP's first results had been seen. That is 7 of the 14 atoms that were planned, and the rest were left out for their cost and their little use in chips. Indium in InP wasn't among them, as its two measurements disagree (3 to 4 eV, and 6.7), but our 10.4 eV is at least 55% over both, and with 6.7 the pairs' order would just miss its mark. Our damage may be among any element and has to last only a picosecond or less, whereas a measurement is put down to one element, and sees only defects that last far longer.", "crystal_in_r²SCAN": {"name": "Si (diamond structure)", "axes_in_which_directions_are_indexed_Å": {"a": [5.44, 0.0, 0.0], "b": [0.0, 5.44, 0.0], "c": [0.0, 0.0, 5.44]}, "volume_per_atom_Å³": 20.12, "masses_Da": {"Si": 28.08}, "shortest_distance_between_the_supercell's_images_Å": 15.9, "the_struck_atom's_bonds_Å": {"Si": [2.36, 2.36, 2.36, 2.36]}, "the_struck_atom's_Bader_charge": 0.0, "mean_Bader_charges": {"Si": 0.0}}, "direction": {"name": "about 3° off [3 1 1], 32° from pointing at a bonded neighbour", "unit_vector": [0.92, 0.251, 0.302], "atoms_near_its_line": [{"element": "Si", "ahead_Å": 0.5, "aside_Å": 2.3}, {"element": "Si", "ahead_Å": 2.0, "aside_Å": 1.24}, {"element": "Si", "ahead_Å": 3.19, "aside_Å": 2.16}, {"element": "Si", "ahead_Å": 3.32, "aside_Å": 1.94}]}, "threshold_displacement_energy_in_r²SCAN": {"for_any_lasting_damage": {"eV": 11.4, "between_eV": [10.9, 11.9]}, "for_a_vacancy_and_an_interstitial": {"eV": 23.7, "between_eV": [22.6, 24.8]}, "about": "Each is the middle of the two kicks that it lies between. The second needs an empty site: one that is left over when as many sites as possible are each given an atom of their own, within 0.8 of their shortest bond, or 0.65 for an atom of another element that has a nearer site. Since this crystal's frames are warm, the atom that started on a site also fills it from within a whole bond, if it's on no other site. The second is usually sought up to three times the first, or 153 eV. The first also counts switched bonds and swapped atoms. Either counts damage among any of the crystal's elements, and not only the struck one."}, "kicks_tried_in_r²SCAN": [{"kick_eV": 6.91, "outcome": "no damage: the crystal healed", "farthest_move_of_the_struck_atom_Å": 1.12, "most_kinetic_energy_of_another_atom_eV": 2.5, "fs": 168, "steps": 49, "drift_in_energy_as_percent_of_the_kick": -0.3}, {"kick_eV": 9.95, "outcome": "no damage: the crystal healed", "farthest_move_of_the_struck_atom_Å": 1.67, "most_kinetic_energy_of_another_atom_eV": 3.2, "fs": 254, "steps": 73, "drift_in_energy_as_percent_of_the_kick": 0.0}, {"kick_eV": 10.9, "outcome": "no damage: the crystal healed", "farthest_move_of_the_struck_atom_Å": 2.04, "most_kinetic_energy_of_another_atom_eV": 3.4, "fs": 187, "steps": 57, "drift_in_energy_as_percent_of_the_kick": 0.1}, {"kick_eV": 11.9, "outcome": "damage with no empty site (atoms between sites or sharing one: 1 Si)", "farthest_move_of_the_struck_atom_Å": 2.65, "most_kinetic_energy_of_another_atom_eV": 3.7, "fs": 583, "steps": 132, "drift_in_energy_as_percent_of_the_kick": 0.0}, {"kick_eV": 14.3, "outcome": "no damage: the crystal healed", "farthest_move_of_the_struck_atom_Å": 3.15, "most_kinetic_energy_of_another_atom_eV": 4.3, "fs": 227, "steps": 72, "drift_in_energy_as_percent_of_the_kick": -0.1}, {"kick_eV": 17.2, "outcome": "no damage: the crystal healed", "farthest_move_of_the_struck_atom_Å": 3.49, "most_kinetic_energy_of_another_atom_eV": 4.9, "fs": 433, "steps": 124, "drift_in_energy_as_percent_of_the_kick": 0.0}, {"kick_eV": 20.6, "outcome": "no damage: the crystal healed, after 2 Si atoms had changed places", "farthest_move_of_the_struck_atom_Å": 3.9, "most_kinetic_energy_of_another_atom_eV": 5.6, "fs": 541, "steps": 154, "drift_in_energy_as_percent_of_the_kick": 0.0}, {"kick_eV": 22.6, "outcome": "no damage: the crystal healed, after 2 Si atoms had changed places", "farthest_move_of_the_struck_atom_Å": 4.82, "most_kinetic_energy_of_another_atom_eV": 6.0, "fs": 614, "steps": 172, "drift_in_energy_as_percent_of_the_kick": -0.3}, {"kick_eV": 24.8, "outcome": "damage (empty sites: 1 Si; atoms between sites or sharing one: 1 Si)", "farthest_move_of_the_struck_atom_Å": 6.02, "most_kinetic_energy_of_another_atom_eV": 6.4, "fs": 637, "steps": 175, "drift_in_energy_as_percent_of_the_kick": -0.1}], "course_of_the_weakest_damaging_kick_in_r²SCAN": {"kick_eV": 11.9, "columns": ["fs", "the struck atom's distance from its site, Å", "its kinetic energy, eV", "the cell's potential energy, eV"], "rows": [[3.76, 0.34, 11.02, 0.87], [5.05, 0.45, 10.3, 1.57], [7.79, 0.67, 8.2, 3.47], [10.92, 0.88, 5.68, 5.19], [16.87, 1.18, 3.49, 4.89], [25.93, 1.51, 2.01, 6.02], [38.67, 1.88, 0.94, 7.54], [55.06, 2.24, 0.59, 9.36]], "highest_potential_energy": {"eV": 10.73, "as_percent_of_the_kick": 90, "fs": 79.2, "the_struck_atom's_distance_from_its_site_Å": 2.59}, "most_kinetic_energy_of_another_atom": {"element": "Si", "eV": 3.69, "fs": 21.4}, "closest_approaches_Å": {"Si–Si": 1.79}, "error_of_the_PAW_files_for_two_free_atoms_that_close_as_percent_of_the_kick": {"Si–Si": -0.3}}, "what_it_leaves_in_r²SCAN": {"kick_eV": 11.9, "the_struck_atom_ends": "between sites, 2.0 Å from its start", "empty_sites": [], "atoms_out_of_place": 1, "those_atoms": [{"atom": "the struck Si (number 0)", "moved_Å": 2.03, "nearest_site": "Si", "from_that_site_Å": 1.89, "neighbours_Å": [["Si", 2.2], ["Si", 2.38], ["Si", 2.66], ["Si", 2.71]]}], "atoms_that_took_a_like_atom's_site": 0}, "what_the_weakest_kick_that_empties_a_site_leaves_in_r²SCAN": {"kick_eV": 24.8, "the_struck_atom_ends": "on another site of its own element, 5.4 Å from its start", "empty_sites": [{"element": "Si", "from_the_struck_atom's_site_Å": 2.36}], "atoms_out_of_place": 1, "those_atoms": [{"atom": "another Si (number 98)", "moved_Å": 2.48, "nearest_site": "Si", "from_that_site_Å": 2.02, "from_the_nearest_empty_site_or_its_periodic_image_Å": 6.76, "neighbours_Å": [["Si", 2.28], ["Si", 2.5], ["Si", 2.55], ["Si", 2.59], ["Si", 2.6], ["Si", 2.62], ["Si", 2.64]]}], "atoms_that_took_a_like_atom's_site": 2}, "energies_by_method": {"about": "Single points in VASP, without spin, on the r²SCAN structures from the kick of 11.9 eV, each less the perfect cell's energy in the same method. They show how far the methods agree on the energies behind the threshold, and aren't thresholds themselves.", "potential_energy_of_its_highest_frame": {"r²SCAN": {"eV": 10.73}, "PBEsol": {"eV": 8.86, "percent_over_r²SCAN": -17.4}, "RPBE": {"eV": 9.45, "percent_over_r²SCAN": -11.9}, "HSE06": {"eV": 11.1, "percent_over_r²SCAN": 3.4}, "with_other_settings": {"r²SCAN on four k-points": {"eV": 10.61, "percent_over_r²SCAN": -1.1}}, "the_methods_agree_on_its_sign": true}}, "projectiles_from_r²SCAN's_threshold_for_any_damage": {"about": "The least energy with which each could hand a free atom of this element 11.4 eV, in one head-on collision. These aren't a real ion's thresholds: it loses energy on its way in and pushes on several atoms at once, but in a compound can hand on more by way of another element's atom.", "ions_eV": {"H": 85.2, "He": 26.1, "B": 14.2, "F": 11.8, "Ar": 11.8, "As": 14.4, "Xe": 19.6}, "electron_keV": 129.0}, "doubts": ["Some of these results are doubtful; see the notes after them."], "structures": {"about": "Lengths are in Å, positions are Cartesian, and atoms are counted from 0.", "primitive_cell": {"symbols": ["Si", "Si"], "cell": [[0.0, 2.72, 2.72], [2.72, 0.0, 2.72], [2.72, 2.72, 0.0]], "positions": [[4.0801, 4.0801, 4.0801], [0.0, 0.0, 0.0]]}, "struck_atom_of_the_primitive_cell": 0, "supercell_in_primitive_vectors": [[-5, 2, 2], [-2, 5, -1], [-1, -2, -2]], "struck_atom_of_the_supercell": {"number": 0, "starts_at": [12.24, -17.68, -4.08]}, "supercell_after_the_kick_of_11.9_eV": {"symbols": ["Si", "Si", "Si", "Si", "Si", "Si", "Si", "Si", "Si", "Si", "Si", "Si", "Si", "Si", "Si", "Si", "Si", "Si", "Si", "Si", "Si", "Si", "Si", "Si", "Si", "Si", "Si", "Si", "Si", "Si", "Si", "Si", "Si", "Si", "Si", "Si", "Si", "Si", "Si", "Si", "Si", "Si", "Si", "Si", "Si", "Si", "Si", "Si", "Si", "Si", "Si", "Si", "Si", "Si", "Si", "Si", "Si", "Si", "Si", "Si", "Si", "Si", "Si", "Si", "Si", "Si", "Si", "Si", "Si", "Si", "Si", "Si", "Si", "Si", "Si", "Si", "Si", "Si", "Si", "Si", "Si", "Si", "Si", "Si", "Si", "Si", "Si", "Si", "Si", "Si", "Si", "Si", "Si", "Si", "Si", "Si", "Si", "Si", "Si", "Si", "Si", "Si", "Si", "Si", "Si", "Si", "Si", "Si", "Si", "Si", "Si", "Si", "Si", "Si", "Si", "Si", "Si", "Si", "Si", "Si", "Si", "Si", "Si", "Si", "Si", "Si", "Si", "Si", "Si", "Si", "Si", "Si", "Si", "Si", "Si", "Si", "Si", "Si", "Si", "Si", "Si", "Si", "Si", "Si"], "cell": [[10.8802, -8.1601, -8.1601], [10.8802, -8.1601, 8.1601], [-10.8802, -8.1601, -8.1601]], "positions": [[14.26, -17.78, -4.19], [8.13, -21.81, -8.23], [17.65, -15.01, -1.4], [13.66, -19.42, -5.81], [6.72, -12.23, -9.55], [2.74, -16.34, -13.56], [9.51, -12.24, -6.77], [5.46, -16.32, -10.86], [9.48, -15.04, -4.03], [5.46, -19.03, -8.12], [12.25, -12.25, -4.03], [8.17, -16.31, -8.11], [12.17, -14.95, -1.36], [8.1, -19.02, -5.42], [14.98, -12.25, -1.37], [10.82, -16.62, -5.12], [17.7, -9.51, -1.32], [13.54, -13.63, -5.37], [17.7, -12.24, 1.34], [13.57, -16.31, -2.7], [20.39, -9.55, 1.44], [16.27, -13.61, -2.75], [4.04, -9.49, -9.54], [-0.07, -13.64, -13.59], [6.79, -9.52, -6.8], [2.7, -13.58, -10.95], [9.53, -6.81, -6.82], [5.32, -10.84, -11.0], [6.8, -12.28, -4.1], [2.72, -16.31, -8.2], [9.51, -9.52, -4.08], [5.37, -13.56, -8.16], [12.22, -6.82, -4.08], [8.15, -10.89, -8.21], [9.48, -12.21, -1.33], [5.43, -16.3, -5.44], [12.25, -9.53, -1.38], [8.19, -13.66, -5.44], [14.96, -6.79, -1.38], [10.88, -10.88, -5.43], [12.25, -12.24, 1.36], [8.07, -16.26, -2.66], [14.95, -9.5, 1.36], [10.78, -13.57, -2.73], [17.63, -6.77, 1.34], [13.62, -10.89, -2.68], [17.65, -9.49, 4.11], [13.49, -13.65, -0.04], [1.37, -9.46, -6.79], [-2.72, -13.55, -10.87], [4.12, -6.79, -6.81], [-0.06, -10.58, -11.16], [4.08, -9.49, -4.1], [0.04, -13.46, -8.26], [6.8, -6.75, -4.08], [2.64, -10.8, -8.16], [9.5, -3.99, -4.09], [5.44, -8.16, -8.15], [6.85, -9.48, -1.41], [2.71, -13.59, -5.45], [9.55, -6.75, -1.36], [5.43, -10.9, -5.46], [12.2, -3.87, -1.55], [8.15, -8.14, -5.45], [6.84, -12.19, 1.39], [2.72, -16.34, -2.74], [9.59, -9.48, 1.41], [5.41, -13.61, -2.75], [12.28, -6.7, 1.27], [8.15, -10.89, -2.75], [14.89, -4.0, 1.35], [10.87, -8.19, -2.71], [12.27, -9.51, 4.08], [8.12, -13.56, 0.02], [14.93, -6.8, 4.07], [10.91, -10.87, 0.0], [17.61, -6.76, 6.83], [13.6, -10.87, 2.72], [-1.42, -6.75, -6.77], [-5.45, -10.88, -10.86], [1.37, -6.81, -4.07], [-2.68, -10.88, -8.21], [4.07, -4.08, -4.06], [-0.11, -8.15, -8.13], [1.37, -9.51, -1.37], [-2.7, -13.62, -5.45], [4.07, -6.81, -1.32], [0.0, -10.86, -5.43], [6.76, -4.09, -1.33], [2.75, -8.09, -5.44], [9.48, -1.3, -1.44], [5.46, -5.39, -5.45], [4.15, -9.6, 1.26], [0.06, -13.58, -2.72], [6.75, -6.8, 1.36], [2.73, -10.86, -2.74], [9.53, -4.06, 1.35], [5.45, -8.13, -2.71], [6.92, -9.46, 4.12], [2.72, -13.61, 0.01], [9.58, -6.78, 4.08], [5.5, -10.9, -0.09], [12.26, -4.07, 4.05], [8.19, -8.13, 0.03], [12.29, -6.81, 6.79], [8.23, -10.83, 2.78], [14.94, -4.1, 6.76], [10.99, -8.09, 2.7], [-1.28, -4.05, -4.02], [-5.46, -8.19, -8.18], [-1.34, -6.8, -1.32], [-5.45, -10.91, -5.47], [1.4, -4.17, -1.27], [-2.71, -8.21, -5.46], [4.05, -1.37, -1.36], [0.03, -5.45, -5.42], [1.28, -7.0, 1.56], [-2.74, -10.9, -2.71], [4.03, -4.1, 1.41], [-0.01, -8.16, -2.74], [6.8, -1.38, 1.33], [2.73, -5.47, -2.69], [4.1, -6.76, 4.11], [-0.03, -10.86, -0.05], [6.77, -4.09, 4.08], [2.68, -8.18, 0.04], [9.5, -1.37, 4.1], [5.37, -5.43, 0.04], [9.54, -4.08, 6.77], [5.37, -8.25, 2.73], [12.12, -4.19, 9.4], [8.23, -8.17, 5.41], [-1.29, -1.36, -1.35], [-5.36, -5.51, -5.48], [1.38, -1.38, 1.39], [-2.68, -5.4, -2.68], [4.08, 1.32, 1.35], [0.12, -2.73, -2.66], [4.09, -1.39, 4.11], [0.02, -5.53, 0.12], [6.89, 1.31, 4.1], [2.71, -2.74, 0.01], [4.16, 3.93, 4.0], [0.06, 0.0, 0.02]]}}, "notes_on_the_results": {"doubts": ["At 11.9 eV an atom ends 0.86 bonds from its own site, close to where that site would count as empty or not, so the threshold for a vacancy may rest on our choice of that limit.", "The damage at 11.9 eV lies in a narrow window, since the next stronger kick that was tried, 14.3 eV, left none.", "By the limit of 0.8 bonds that other crystals have, the kick of 11.9 eV would count as leaving a close vacancy and interstitial, and their threshold would be 11.4 eV, or 52% under the one given. That one rests on a limit of a whole bond, which this crystal has because its frames are warm."]}, "run_times": ["r²SCAN relaxation of the crystal's own cell in VASP (2 atoms): 25 s on 16 vCPUs (AMD EPYC).", "r²SCAN relaxation in VASP (144 atoms): 186 s on 32 vCPUs (AMD EPYC).", "a leg of a r²SCAN trajectory in VASP, 12 runs (144 atoms): 375 to 3,639 s each on 32 vCPUs (AMD EPYC, Intel Xeon).", "single points in VASP (r²SCAN, PBEsol, RPBE), 2 runs (144 atoms): 139 to 143 s each on 32 vCPUs (AMD EPYC, Intel Xeon).", "single point in VASP (r²SCAN), 2 runs (144 atoms): 184 to 193 s each on 32 vCPUs (Intel Xeon).", "single points in VASP (r²SCAN, HSE06), 2 runs (144 atoms): 1,165 to 1,668 s each on 32 vCPUs (AMD EPYC).", "r²SCAN single point in VASP, with Bader's charges by critic2 (144 atoms): 74 s on 32 vCPUs (AMD EPYC)."]}